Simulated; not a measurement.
{"formula": "Mg4Rh5Ir", "space_group": "P4/mmm", "property": "relaxed structure and formation energy", "method": {"name": "r²SCAN", "program": "dft", "known_error": "On alloys and other crystals with few anions or none in our tests, it missed measured formation enthalpies by 0.05 eV per atom and volumes by 1.5% on average. Its competing phases and elements may have used any of our builds. Put on one zero, their energies agreed within 0.13 meV per atom in nine of ten, but about one magnetic run in fifty ended in another state."}, "notes": ["A learned potential took the relaxation's first steps, and DFT finished it. No distortion of lower symmetry was looked for, except any that an order of spins or orbitals brings, so the crystal may be unstable against one.", "The values with spin–orbit coupling rest on a further run, with no atom moved and the spins started along c. All the others leave it out.", "The hull is built from a list of measured and predicted phases of these elements, in the same method. Most of those were relaxed by a learned potential and then loosely by DFT, which in a few left the potential's cell as it was.", "In our tests the cohesive energies of 22 transition metals missed by 0.4 eV per atom on average, and a compound carries its elements' errors in proportion.", "The states at the Fermi level are averaged over about 0.1 eV.", "A label such as Mg1 counts that element's sites, in the structure's order.", "The formation energy is relative to hcp Mg, fcc Rh and fcc Ir.", "Our list of phases has no other structure of this formula, so none was compared.", "The magnetic orders were compared without spin–orbit coupling, which is strong on Ir, and can change which is lowest.", "r²SCAN can give a metal moments that are too large, or that the real one lacks, and can choose the wrong order."], "structure": {"cell": {"a": 3.038, "c": 15.823}, "sites": [["Mg", "2g", 0, 0, 0.0982], ["Mg", "2g", 0, 0, 0.2948], ["Rh", "1c", 0.5, 0.5, 0], ["Rh", "2h", 0.5, 0.5, 0.1967], ["Rh", "2h", 0.5, 0.5, 0.4002], ["Ir", "1b", 0, 0, 0.5]], "relaxed_in": "r²SCAN", "before_relaxation": {"source": "a calculated one from the Alexandria database", "space_group": "P4/mmm", "cell": {"a": 3.055, "c": 16.034}, "sites": [["Mg", "2g", 0, 0, 0.0984], ["Mg", "2g", 0, 0, 0.2942], ["Rh", "1c", 0.5, 0.5, 0], ["Rh", "2h", 0.5, 0.5, 0.1969], ["Rh", "2h", 0.5, 0.5, 0.3992], ["Ir", "1b", 0, 0, 0.5]]}}, "values": {"formation_energy_eV_per_atom": -0.299, "energy_above_hull_meV_per_atom": 92, "cohesive_energy_eV_per_atom": 4.42, "band_gap_eV": 0.0, "states_at_fermi_level_per_eV_per_atom": 0.59, "unenhanced_sommerfeld_coefficient_mJ_per_K2_per_mol_of_atoms": 1.38, "density_g_per_cm3": 9.14, "volume_Å3_per_atom": 14.6, "magnetic_order": "antiferromagnetic", "kind_of_order_is_decided_in_this_method": true, "net_moment_μB_per_formula_unit": 0.0, "formation_energy_with_spin_orbit_eV_per_atom": -0.305, "band_gap_with_spin_orbit_eV": 0.0, "states_at_fermi_level_with_spin_orbit_per_eV_per_atom": 0.61, "dimensions_of_bonding": 3, "is_polar": false, "nearest_neighbours_Å": {"Mg–Rh": 2.65, "Rh–Ir": 2.67}, "neighbours": {"Mg1": "8 Rh at 2.65 Å and 6 Mg (4 at 3.04 and 2 at 3.11 Å)", "Mg2": "8 Rh (4 at 2.65 and 4 at 2.72 Å) and 5 Mg (4 at 3.04 and 1 at 3.11 Å)", "Rh1": "8 Mg at 2.65 Å and 6 Rh (4 at 3.04 and 2 at 3.11 Å)", "Rh2": "8 Mg at 2.65 Å and 5 Rh (4 at 3.04 and 1 at 3.11 Å)", "Rh3": "4 Ir at 2.67 Å, 4 Mg at 2.72 Å and 4 Rh at 3.04 Å", "Ir": "8 Rh at 2.67 Å and 4 Ir at 3.04 Å"}, "shortest_distances_of_other_pairs_Å": {"Mg–Ir": 3.25}, "lowest_mixture_of_other_formulas": [{"formula": "MgRh", "space_group": "Pm-3m", "share_of_atoms": 0.68, "formation_energy_eV_per_atom": -0.467, "structure_is_from": "the Materials Project"}, {"formula": "MgRh6Ir", "space_group": "Fm-3m", "share_of_atoms": 0.16, "formation_energy_eV_per_atom": -0.177, "structure_is_by_analogy": true}, {"formula": "MgRhIr2", "space_group": "Imm2", "share_of_atoms": 0.16, "formation_energy_eV_per_atom": -0.285, "structure_is_from": "OQMD"}], "energy_above_that_mixture_meV_per_atom": 92}, "run_times": {"relaxation_and_ground_state": ["The learned potential PET-MAD, first guess at the structure, which DFT may not use (10 atoms): 12 s on 4 vCPUs (AMD EPYC).", "r²SCAN single point, 6 runs (10 atoms): from 11 s (256 k-points, light settings) to 40 s (576 k-points, spin-polarised) on 4 vCPUs (Intel Xeon), summing to 2.4 min.", "r²SCAN single point, 4 runs (20 atoms, spin-polarised): from 14 s to 43 s (both of those: 128 k-points, light settings) on 16 vCPUs (Intel Xeon), summing to 1.7 min.", "r²SCAN relaxation (10 atoms, 288 k-points, spin-polarised, 5 steps): 21 s on 16 vCPUs (Intel Xeon).", "r²SCAN single point, 8 runs (spin-polarised, light settings): from 48 s to 2.7 min (both of those: 20 atoms, 128 k-points) on 16 vCPUs (Intel Xeon), summing to 15 min.", "r²SCAN single point with band energies (20 atoms, 288 k-points, bands at 120 k-points, spin-polarised): 69 s on 16 vCPUs (Intel Xeon).", "r²SCAN single point with density of states (20 atoms, 98 k-points, 784-point k-mesh for the density of states, spin-polarised): 38 s on 16 vCPUs (Intel Xeon).", "r²SCAN+SOC single point with density of states (20 atoms, 98 k-points, 784-point k-mesh for the density of states): 2.2 min on 16 vCPUs (Intel Xeon).", "Together these used 5.8 vCPU-hours."]}}